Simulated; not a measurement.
{"formula": "Ga2AlSb3", "space_group": "I-4m2", "property": "Pockels effect", "method": {"name": "r²SCAN perturbation theory for χ⁽²⁾, the Raman tensors and the Born charges, and r²SCAN+rVV10 finite displacements for the vibrations at Γ, in a clamped cell at 0 K and at low optical frequency", "program": "The DFT code, with our own scripts for combining those by Veithen, Gonze and Ghosez's formula", "known_error": "In our tests on three crystals whose gaps in r²SCAN are under 1.5 eV, CdSe's r was 0.9 times the measured one, GaAs's 1.4 times, and CuCl's had the wrong sign."}, "notes": ["r is in Voigt's notation, with x, y and z along a, b and c. Symmetry gives the entries that aren't listed, and all change sign in the inverted crystal.", "Each largest value is over all polarisations of the light and directions of the field. The field's sense, which isn't given, is the one that makes r positive, and its parts' signs follow that.", "A field E changes the refractive index n by −n³rE/2.", "The values leave out spin–orbit coupling.", "The remaining notes are on the crystal's structure and ground state.", "Without spin–orbit coupling, a narrow gap in r²SCAN+rVV10 of a compound of Sb, Te, Hg or Tl can be too wide as well as too narrow.", "With spin–orbit coupling a gap in r²SCAN+rVV10 is usually too narrow, so it needn't be nearer the real one than the gap without."], "values": {"largest_r_pm_per_V": 4.21, "largest_n3r_pm_per_V": 201, "largest_n3r_over_the_permittivity_along_the_field_pm_per_V": 14.0, "of_the_largest_r": {"light_polarised": "at θ = 55° from z and φ = 0° from x", "field": "at θ = 55° from z and φ = 0° from x", "electrons_part_pm_per_V": 5.23, "ions_part_pm_per_V": -1.02, "clamped_permittivity_along_the_field": 14.4, "vibrations_that_give_most": [{"frequency_cm-1": 218, "part_pm_per_V": -0.42, "kinetic_energy": "61% on Ga and 38% on Sb"}, {"frequency_cm-1": 224, "part_pm_per_V": -0.25, "kinetic_energy": "67% on Ga and 33% on Sb"}, {"frequency_cm-1": 311, "part_pm_per_V": -0.23, "kinetic_energy": "81% on Al and 18% on Sb"}]}, "r_pm_per_V": {"r13": -3.65, "r51": -3.64}, "electrons_parts_pm_per_V": {"r13": -4.52, "r51": -4.53}, "ions_parts_pm_per_V": {"r13": 0.87, "r51": 0.89}, "refractive_indices_for_light_polarised": {"across c": 3.629, "along c": 3.622}}, "structure": {"cell": {"a": 4.329, "c": 18.37}, "sites": [["Ga", "4e", 0, 0, 0.3328], ["Al", "2a", 0, 0, 0], ["Sb", "2c", 0, 0.5, 0.25], ["Sb", "4f", 0, 0.5, 0.584]], "relaxed_in": "r²SCAN+rVV10", "starting_structure": "a guess, made by putting other elements into another crystal's structure, and relaxing or resizing it with learned potentials"}, "ground_state": {"method": "r²SCAN+rVV10", "program": "dft", "energy_above_hull_meV_per_atom": 3, "magnetic_order": "none"}, "notes_on_the_results": {"notes": ["The electrons' response keeps r²SCAN's own gap, which is about 0.9 eV on its k-mesh, though a mesh can miss the band edges. The cell is clamped, as above its acoustic resonances, so the part that a piezoelectric strain adds is left out.", "The product n³r is largest for about the same light and field as r.", "The ratio of n³r to the clamped permittivity along the field is largest for about the same light and field as r."]}, "run_times": {"this_property": ["r²SCAN DFPT Raman tensors and χ⁽²⁾ with their ground state (6 atoms, 64 k-points, 512-point k-mesh for the density and further k-points of its own for the field's response): 9.2 min on 16 vCPUs (AMD EPYC).", "r²SCAN+rVV10 finite-difference Γ-point phonons with their ground state (6 atoms, 147 k-points): 28 s on 16 vCPUs (AMD EPYC).", "r²SCAN DFPT permittivity and Born charges with their ground state (6 atoms, 147 k-points, 1,176-point k-mesh for the density and further k-points of its own for the field's response): 60 s on 16 vCPUs (AMD EPYC).", "Together these used 2.8 vCPU-hours."]}}